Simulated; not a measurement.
{"formula": "Mg30MnVO32", "space_group": "P4/mmm", "property": "electric field gradients and quadrupole couplings", "method": {"name": "r²SCAN+U (U = 1.7 eV on Mn and 1 eV on V)", "program": "dft", "known_error": "In our tests on 74 crystals, none a known magnet or with a U, 83 quadrupole couplings lay typically 10% from the measured ones, but small ones can be far off, and in four salts with nearly degenerate d orbitals Fe's Mössbauer splittings were mostly 1.6 to 3 times too large."}, "notes": ["The gradients are for atoms at rest. Vzz is the tensor's principal value of largest size. A coupling is the size of eQVzz/h, for the isotope's tabulated quadrupole moment Q (Stone, IAEA, INDC(NDS)-0833, 2021). A site's number counts its element's sites in the structure's order.", "The gradients are those of the magnetic state, whose order, uneven filling of the orbitals or slight distortion can give a site a gradient or an asymmetry that the structure's symmetry forbids. Where it makes a site's atoms differ, the largest is given. An NQR line leaves out the hyperfine field of that order, which would split it.", "The remaining notes are on the crystal's structure and ground state.", "In our tests on oxides, the gap in r²SCAN with a U missed measured ones by 0.5 eV on average, and was about as often too wide as too narrow.", "r²SCAN+U can choose the wrong magnetic order, or give one to a crystal that really has none."], "caution": "Some of these results are doubtful; see the notes after them.", "values": {"sites": {"Mg1": {"Vzz_1e21_V_per_m2": 0.145, "asymmetry": 0.0, "isotope": "25Mg", "quadrupole_coupling_size_MHz": 0.7, "highest_NQR_line_MHz": 0.21}, "Mg2": {"Vzz_1e21_V_per_m2": 0.056, "asymmetry": 0.0, "isotope": "25Mg", "quadrupole_coupling_size_MHz": 0.267, "highest_NQR_line_MHz": 0.08}, "Mg3": {"Vzz_1e21_V_per_m2": -0.35, "asymmetry": 0.55, "isotope": "25Mg", "quadrupole_coupling_size_MHz": 1.7, "highest_NQR_line_MHz": 0.486}, "Mg4": {"Vzz_1e21_V_per_m2": -0.84, "asymmetry": 0.08, "isotope": "25Mg", "quadrupole_coupling_size_MHz": 4.06, "highest_NQR_line_MHz": 1.22}, "Mg5": {"Vzz_1e21_V_per_m2": 0.103, "asymmetry": 0.94, "isotope": "25Mg", "quadrupole_coupling_size_MHz": 0.495, "highest_NQR_line_MHz": 0.132}, "Mg6": {"Vzz_1e21_V_per_m2": 0.073, "asymmetry": 0.71, "isotope": "25Mg", "quadrupole_coupling_size_MHz": 0.349, "highest_NQR_line_MHz": 0.097}, "Mg7": {"Vzz_1e21_V_per_m2": 0.057, "asymmetry": 0.22, "isotope": "25Mg", "quadrupole_coupling_size_MHz": 0.275, "highest_NQR_line_MHz": 0.082}, "Mg8": {"Vzz_1e21_V_per_m2": -0.085, "asymmetry": 0.57, "isotope": "25Mg", "quadrupole_coupling_size_MHz": 0.411, "highest_NQR_line_MHz": 0.117}, "Mn": {"Vzz_1e21_V_per_m2": -1.32, "asymmetry": 0.0, "isotope": "55Mn", "quadrupole_coupling_size_MHz": 10.5, "highest_NQR_line_MHz": 3.16}, "V": {"Vzz_1e21_V_per_m2": -1.53, "asymmetry": 0.0, "Vzz_axis": "along c (towards a neighbouring O)", "isotope": "51V", "quadrupole_coupling_size_MHz": 1.93, "highest_NQR_line_MHz": 0.413}, "O1": {"Vzz_1e21_V_per_m2": -0.111, "asymmetry": 0.0, "isotope": "17O", "quadrupole_coupling_size_MHz": 0.069, "highest_NQR_line_MHz": 0.021}, "O2": {"Vzz_1e21_V_per_m2": 1.29, "asymmetry": 0.0, "isotope": "17O", "quadrupole_coupling_size_MHz": 0.797, "highest_NQR_line_MHz": 0.239}, "O3": {"Vzz_1e21_V_per_m2": 0.24, "asymmetry": 0.17, "isotope": "17O", "quadrupole_coupling_size_MHz": 0.151, "highest_NQR_line_MHz": 0.045}, "O4": {"Vzz_1e21_V_per_m2": 0.198, "asymmetry": 0.53, "isotope": "17O", "quadrupole_coupling_size_MHz": 0.123, "highest_NQR_line_MHz": 0.035}, "O5": {"Vzz_1e21_V_per_m2": -0.107, "asymmetry": 0.96, "isotope": "17O", "quadrupole_coupling_size_MHz": 0.066, "highest_NQR_line_MHz": 0.018}, "O6": {"Vzz_1e21_V_per_m2": 0.32, "asymmetry": 0.49, "isotope": "17O", "quadrupole_coupling_size_MHz": 0.195, "highest_NQR_line_MHz": 0.056}, "O7": {"Vzz_1e21_V_per_m2": 0.95, "asymmetry": 0.16, "isotope": "17O", "quadrupole_coupling_size_MHz": 0.587, "highest_NQR_line_MHz": 0.175}, "O8": {"Vzz_1e21_V_per_m2": 0.061, "asymmetry": 0.97, "isotope": "17O", "quadrupole_coupling_size_MHz": 0.038, "highest_NQR_line_MHz": 0.01}}}, "structure": {"cell": {"a": 8.437, "c": 8.438}, "sites": [["Mg", "1a", 0, 0, 0], ["Mg", "1b", 0, 0, 0.5], ["Mg", "2e", 0, 0.5, 0.5], ["Mg", "2f", 0, 0.5, 0], ["Mg", "4j", 0.249, 0.249, 0], ["Mg", "4k", 0.2495, 0.2495, 0.5], ["Mg", "8s", 0.2499, 0, 0.2501], ["Mg", "8t", 0.2485, 0.5, 0.2503], ["Mn", "1c", 0.5, 0.5, 0], ["V", "1d", 0.5, 0.5, 0.5], ["O", "2g", 0, 0, 0.2502], ["O", "2h", 0.5, 0.5, 0.2512], ["O", "4i", 0, 0.5, 0.2506], ["O", "4l", 0.2489, 0, 0], ["O", "4m", 0.2494, 0, 0.5], ["O", "4n", 0.2426, 0.5, 0], ["O", "4o", 0.2451, 0.5, 0.5], ["O", "8r", 0.2503, 0.2503, 0.25]], "relaxed_in": "r²SCAN+U (U = 1.7 eV on Mn and 1 eV on V)", "starting_structure": "a calculated one from the Materials Project"}, "ground_state": {"method": "r²SCAN+U", "program": "dft", "energy_above_hull_meV_per_atom": 10, "magnetic_order": "ferrimagnetic", "kind_of_order_is_decided_in_this_method": false}, "notes_on_the_results": {"notes": ["By Löwdin's projections, V's d orbitals hold 3.72 electrons, and dxy + dx²−y² − (dxz + dyz)/2 − dz² is −0.02, with z along the axis of Vzz. These counts move charge from anions to cations, so they compare only between sites with like neighbours, and to about 0.03 electron. A positive imbalance makes Vzz more positive, but uneven p orbitals, which aren't counted, often outweigh it.", "Where the asymmetry is near 1, Vzz's sign and axis say little.", "The remaining notes are on the crystal's structure and ground state.", "The lowest calculated mixture of competing phases rests on the fitted energy of Mn, with which that metal's compounds are usually off by 0.1 eV for each of its atoms, and seldom by over 0.3. Alloys and other metal-rich compounds of Mn are left out in r²SCAN+U, and one of them might lower the mixture.", "The magnetic order is undecided, since the lowest states are too close to rank with confidence."]}, "run_times": {"this_property": ["r²SCAN+U single point with electric field gradients (64 atoms, 96 k-points, spin-polarised): 2.5 min on 16 vCPUs (Intel Xeon).", "r²SCAN+U single point (64 atoms, 96 k-points, spin-polarised): 2.3 min on 16 vCPUs (Intel Xeon).", "Together these used 76 vCPU-minutes."]}}